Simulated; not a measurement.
{"formula": "SrTa2O6", "space_group": "Pnma", "property": "vacancy", "of": {"defect": "O vacancy", "site": ["O", "8d", 0.0242, 0.5337, 0.2819], "charge": 0}, "method": {"name": "r²SCAN supercell, relaxed in a fixed cell", "program": "dft", "known_error": "In 25 pure metals the vacancy's energy was 0.3 eV from the measured one on average and up to 1.1 eV off, and O's in twelve oxides 0.8 eV and up to 1.9; no alloy or metallic compound was checked, and of magnetic compounds only two oxides, whose O vacancies were 0.3 and 0.9 eV too high."}, "notes": ["It is in a supercell of 72 atoms that repeats every 9.5 Å.", "In the compound the chemical potential of O is at most its element's, and wherever it is lower, the vacancy costs less by as much.", "Only the neutral defect was calculated, though in a crystal with a gap a charged one may cost less.", "An element's sites are numbered in the order in which the structure lists them.", "The values leave out spin–orbit coupling.", "The remaining notes are on the crystal's structure and ground state.", "In a wide-gap oxide of Ti, V, Nb, Ta, Mo or W, the gap in r²SCAN is typically 0 to 15% below the measured edge of absorption, by our tests."], "structure": {"cell": {"a": 11.044, "b": 7.638, "c": 5.625}, "sites": [["Sr", "4c", 0.0394, 0.25, 0.0378], ["Ta", "8d", 0.1426, 0.5043, 0.5354], ["O", "4c", 0.1461, 0.25, 0.4695], ["O", "4c", 0.3702, 0.25, 0.1384], ["O", "8d", 0.0242, 0.5337, 0.2819], ["O", "8d", 0.2134, 0.0489, 0.859]], "relaxed_in": "r²SCAN", "starting_structure": "a measured one from the Crystallography Open Database"}, "values": {"formation_energy_with_its_atom_put_in_its_element_eV": 6.45, "the_same_with_no_atom_moved_eV": 6.56, "element_as": "O₂ molecules", "change_of_net_moment_muB": 0.0}, "ground_state": {"method": "r²SCAN", "program": "dft", "energy_above_hull_meV_per_atom": 0, "magnetic_order": "none"}, "notes_on_the_results": {"notes": ["Of the sites that DFT relaxed, the cheapest is O3.", "Relaxing moves the nearest atoms: 2 Ta by 0.01 Å outwards on average.", "The crystal's gap in r²SCAN is 3.83 eV, and the vacancy leaves 2.0 electrons in it, about 2.9 eV above the valence band.", "A learned potential (PET-OMat) gave DFT its first guesses, and found no other low minimum by pushing the atoms around this vacancy. Also relaxed: O1, 0.40 eV higher (its largest move is O's 0.13 Å and its highest filled level lies about 3.4 eV above the valence band); O4, 0.49 eV higher (its largest move is Ta's 0.18 Å and its highest filled level lies about 2.6 eV above the valence band); O2, 0.53 eV higher (its largest move is O's 0.13 Å and its highest filled level lies about 3.4 eV above the valence band)."]}, "run_times": {"this_property": ["The learned potential PET-OMat, relaxations of a supercell with a vacancy (71 atoms, 4 defect positions): 2.0 min on 16 vCPUs (Intel Xeon).", "r²SCAN relaxation in a fixed cell, 5 runs (8 k-points): from 33 s (72 atoms, 5 steps) to 1.7 min (71 atoms, 11 steps) on 16 vCPUs, summing to 5.5 min.", "r²SCAN single point, 13 runs (71 atoms): from 18 s (8 k-points) to 66 s (8 k-points, spin-polarised) on 16 vCPUs (AMD EPYC), summing to 8.2 min.", "r²SCAN single point, 2 runs (36 atoms): 17 s (16 k-points) and 26 s (32 k-points) on 4 vCPUs (AMD EPYC).", "Together these used 4.2 vCPU-hours.", "Its runs, timed or not, include those on the perfect crystal, but not any shared ones behind its element's energy."]}}